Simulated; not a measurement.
{"formula": "RbNaCd2Sb2", "space_group": "P-3m1", "property": "spin–orbit splittings at the band edges", "method": {"name": "r²SCAN with spin–orbit coupling", "program": "dft", "known_error": "In our tests on 11 semiconductors with no atom heavier than tellurium, r²SCAN's split-off energies were typically 5% under the measured ones (in Carrier and Wei, arXiv:cond-mat/0403409), while its gaps are usually too narrow, and its spin splittings have had only one test against measurement (Sakano et al., arXiv:1205.3005)."}, "notes": ["The bands, and so the gap, were made self-consistent with spin–orbit coupling, with no atom moved."], "caution": "The crystal's structure or ground state is in some doubt; see the notes after the results.", "values": {"r²SCAN_gap_without_the_coupling_eV": 0.11, "r²SCAN_gap_with_the_coupling_eV": 0.0}, "structure": {"cell": {"a": 4.839, "c": 9.008}, "sites": [["Rb", "1a", 0, 0, 0], ["Na", "1b", 0, 0, 0.5], ["Cd", "2d", "1/3", "2/3", 0.3437], ["Sb", "2d", "1/3", "2/3", 0.7212]], "relaxed_in": "r²SCAN+rVV10", "starting_structure": "a calculated one from the Alexandria database"}, "ground_state": {"method": "r²SCAN+rVV10", "program": "dft", "energy_above_hull_meV_per_atom": 18, "magnetic_order": "none"}, "notes_on_the_results": {"notes": ["With the coupling any gap is under 0.05 eV in this functional, so there are no band edges to tell of.", "HSE06 with the coupling keeps a gap, of 0.14 eV.", "The remaining notes are on the crystal's structure and ground state.", "In r²SCAN+rVV10, a gap as narrow as this crystal's is often half the real one, or less."]}, "run_times": {"this_property": ["r²SCAN single point, 2 runs (6 atoms): 4 s (75 k-points) and 8 s (243 k-points) on 4 vCPUs.", "r²SCAN single point with band energies, 3 runs (6 atoms, 196 k-points): from 8 s (bands at 13 k-points) to 16 s (bands at 111 k-points) on 4 vCPUs (Intel Xeon), summing to 33 s.", "r²SCAN+SOC single point with band energies (6 atoms, 108 k-points, with a search for the band edges over many further k-points): 8 s on 16 vCPUs (Intel Xeon).", "Together these used 5.1 vCPU-minutes."]}}